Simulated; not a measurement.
{"formula": "LiTl2AuTe2", "space_group": "Ibam", "property": "Mössbauer parameters", "of": {"nucleus": "197Au"}, "method": {"name": "r²SCAN+rVV10", "program": "dft", "known_error": "Those of linear gold(I) were 11 to 38% too small, and those of square-planar gold(III) up to 1.9 mm/s off, most of all where the measured one is near zero."}, "notes": ["Spin–orbit coupling is left out, which can move the gradients at and beside Tl, Au and Te. In our tests it moved some heavy elements' by next to nothing, and Bi's in Bi₂Se₃ by over half.", "The remaining notes are on the crystal's structure and ground state.", "Without spin–orbit coupling, a narrow gap in r²SCAN+rVV10 of a compound of Sb, Te, Hg or Tl can be too wide as well as too narrow."], "structure": {"cell": {"a": 6.48, "b": 16.028, "c": 6.502}, "sites": [["Li", "4a", 0, 0, 0.25], ["Tl", "8j", 0.2275, 0.3297, 0], ["Au", "4b", 0.5, 0, 0.25], ["Te", "8j", 0.2386, 0.1037, 0]], "relaxed_in": "r²SCAN+rVV10", "starting_structure": "a calculated one from the Alexandria database"}, "values": {"sites": {"Au": {"isomer_shift_mm_per_s": null, "quadrupole_splitting_mm_per_s": -0.31, "Vzz_1e21_V_per_m2": -2.87, "asymmetry": 0.41, "Vzz_axis": "along a"}}}, "ground_state": {"method": "r²SCAN+rVV10", "program": "dft", "energy_above_hull_meV_per_atom": 68, "magnetic_order": "none"}, "notes_on_the_results": {"notes": ["The parameters are for atoms at rest. Velocities are for the γ ray of 77.3 keV. The splitting has the sign of eQVzz, for the ground level's tabulated quadrupole moment Q of +547 mb (Stone, IAEA, INDC(NDS)-0833, 2021).", "At Au the isomer shift comes out as −1.41 mm/s.", "By Löwdin's projections in the DFT code, Au's d orbitals hold 9.79 electrons, and dxy + dx²−y² − (dxz + dyz)/2 − dz² is 0.00, with z along the axis of Vzz. These counts move charge from anions to cations, so they compare only between sites with like neighbours, and to about 0.03 electron. A positive imbalance makes Vzz more positive, but uneven p orbitals, which aren't counted, often outweigh it.", "The isomer shift is against a source in Pt, from the density at the nucleus by a straight line that is fitted to the measured shifts of 12 sites. It misses those by nearly a fifth of their range, so the shift isn't given as a value."]}, "run_times": {"this_property": ["r²SCAN+rVV10 single point with electric field gradients (12 atoms, 120 k-points): 40 s on 4 vCPUs (Intel Xeon).", "r²SCAN+rVV10 single point (12 atoms, 120 k-points): 73 s on 4 vCPUs (Intel Xeon).", "Together these used 7.5 vCPU-minutes."]}}